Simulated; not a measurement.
{"formula": "Sr4GeAs4", "space_group": "P4_2/nmc", "property": "refractive index and optical absorption", "method": {"name": "r²SCAN+rVV10 by independent particles, moved to HSE06's gap, without excitons, local fields, phonons or spin–orbit coupling", "program": "dft", "known_error": "In our tests on 54 crystals with direct gaps over 1.2 eV, it missed the refractive index measured below the gap by 3% on average, while Abbe numbers were about a quarter too high, and absorption near the edge was often only half the measured."}, "caution": "Some of these results are doubtful; see the notes after them.", "values": {"refractive_index_at_long_wavelengths": 2.97, "electronic_permittivity": 8.83, "refractive_index_at_589_nm": 3.45, "refractive_index_at_589_nm_by_polarisation": {"across c": 3.45, "along c": 3.46}, "birefringence_at_long_wavelengths": 0.048, "birefringence_at_589_nm": 0.014, "abbe_number": null, "onset_of_direct_absorption_at_1_per_μm_eV": 1.3, "onset_above_band_gap_eV": 0.63, "onset_of_direct_absorption_at_10_per_μm_eV": 1.94, "direct_absorption_at_589_nm_per_μm": 13, "efficiency_of_an_ideal_solar_cell_0.5_μm_thick_by_direct_absorption_percent": 14.3}, "structure": {"origin_choice": 2, "cell": {"a": 8.935, "c": 6.543}, "sites": [["Sr", "8g", 0.25, 0.017, 0.5634], ["Ge", "2a", 0.75, 0.25, 0.75], ["As", "8g", 0.25, 0.5196, 0.043]], "relaxed_in": "r²SCAN+rVV10", "starting_structure": "a calculated one from the Alexandria database"}, "ground_state": {"method": "r²SCAN+rVV10", "program": "dft", "energy_above_hull_meV_per_atom": 30, "magnetic_order": "none"}, "notes_on_the_results": {"notes": ["Every transition is moved up by 0.33 eV, which makes the least direct gap 0.66 eV, as in HSE06. That is also its band gap.", "The transition across r²SCAN+rVV10's least direct gap, at Γ, is forbidden or nearly so: its Kane energy 2|p|²/m is under 0.01 eV. The first transition at that point whose mean Kane energy is 1 eV or more lies 1.05 eV higher.", "Direct absorption that is under 1 per μm, but can still matter in a thick piece, begins at the least direct gap of 0.66 eV.", "The polarisations' onsets lie close together: their spread, from where one reaches 1 per μm to where all do, is 0.01 eV.", "Up to 8 eV, the mean ε₂, smoothed by 0.1 eV, has peaks of 8.5 at 2.8 eV, 9.4 at 3.4 eV and 9.6 at 4.7 eV.", "Light of 589 nm lies above the direct gap, so the index there is the real part of a complex one, which we haven't tested and which can change fast with the wavelength. The mean index rises by 0.0843 from 656 to 486 nm, for an Abbe number of 29.0, which doesn't count, since the crystal absorbs at or near those wavelengths.", "Sunlight (AM1.5G) offers 61.1 mA/cm² above the band gap of 0.66 eV, of which a film 500 nm thick on a mirror, with no reflection at its front, absorbs 41.1. With only the radiative loss of a perfect absorber with that gap, a film's efficiency would be 14.3%. That is as uncertain as the absorption near the edge.", "The shift exceeds the gap that it corrects, so the strength of the absorption near the edge is uncertain.", "Spin–orbit coupling, which is left out, narrows the band gap by 0.07 eV, and may move the onsets by as much.", "The onsets share the error of HSE06's gap. In our tests on 27 semiconductors to which it gave under 1 eV, HSE06 missed the measured gap by 0.2 eV on average.", "The remaining notes are on the crystal's structure and ground state.", "The crystal lies 30 meV per atom above another structure of this formula, one from the Materials Project in space group P-43n.", "In r²SCAN+rVV10, a gap as narrow as this crystal's is often half the real one, or less."]}, "run_times": {"this_property": ["HSE06 single point with band energies (18 atoms, 36 k-points, bands at 4 k-points): 25 s on 16 vCPUs (AMD EPYC).", "r²SCAN+rVV10 single point with independent-particle optics (18 atoms, 72 k-points, 36-point k-mesh for the optics, 246 bands, k·p interpolation between the k-points): 2.2 min on 4 vCPUs (AMD EPYC).", "r²SCAN+rVV10 single point with independent-particle optics (18 atoms, 72 k-points, 1 k-point for the optics, 64 empty bands): 60 s on 4 vCPUs (AMD EPYC).", "Together these used 19 vCPU-minutes."]}}